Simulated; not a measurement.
{"formula": "Ni2IrPd", "space_group": "P4/mmm", "property": "Mössbauer parameters", "of": {"nucleus": "193Ir"}, "method": {"name": "r²SCAN", "program": "dft", "known_error": "These runs use the DFT code's usual PAW data, as the ground state did."}, "notes": ["The hyperfine field rests on the calculated magnetic order, leaves out its orbital and dipolar parts, which can be as large, and isn't given as a value. It has hardly been tested at this nucleus, and may be several times off.", "Spin–orbit coupling is left out, which can move the gradients at and beside Ir. In our tests it moved some heavy elements' by next to nothing, and Bi's in Bi₂Se₃ by over half.", "The gradients are those of the magnetic state, whose order, uneven filling of the orbitals or slight distortion can give a site a gradient or an asymmetry that the structure's symmetry forbids.", "The remaining notes are on the crystal's structure and ground state.", "r²SCAN can give a metal moments that are too large, or that the real one lacks, and can choose the wrong order."], "values": {"sites": {"Ir": {"isomer_shift_mm_per_s": 0.69, "quadrupole_splitting_mm_per_s": 1.1, "Vzz_1e21_V_per_m2": 7.12, "asymmetry": 0, "Vzz_axis": "along c", "contact_hyperfine_field_T": null}}}, "structure": {"cell": {"a": 2.668, "c": 7.121}, "sites": [["Ni", "2g", 0, 0, 0.2433], ["Ir", "1c", 0.5, 0.5, 0], ["Pd", "1d", 0.5, 0.5, 0.5]], "relaxed_in": "r²SCAN", "starting_structure": "a calculated one from the Alexandria database"}, "ground_state": {"method": "r²SCAN", "program": "dft", "energy_above_hull_meV_per_atom": 55, "magnetic_order": "antiferromagnetic"}, "notes_on_the_results": {"notes": ["The parameters are for atoms at rest. Velocities are for the γ ray of 73 keV. The splitting has the sign of eQVzz, for the ground level's tabulated quadrupole moment Q of +751 mb (Stone, IAEA, INDC(NDS)-0833, 2021).", "At Ir the calculation gives a contact hyperfine field of zero.", "By Löwdin's projections in the DFT code, Ir's d orbitals hold 7.98 electrons, and dxy + dx²−y² − (dxz + dyz)/2 − dz² is −0.06, with z along the axis of Vzz. These counts move charge from anions to cations, so they compare only between sites with like neighbours, and to about 0.03 electron. A positive imbalance makes Vzz more positive, but uneven p orbitals, which aren't counted, often outweigh it.", "The isomer shift is against Ir metal, from the density at the nucleus by a straight line that is fitted to the measured shifts of 7 sites. So few sites make the known error itself unsure, and five of them are complex ions, which we calculated in salts of our own choice."]}, "run_times": {"this_property": ["r²SCAN single point with electric field gradients, 2 runs (8 atoms, 3,600 k-points, spin-polarised): 37 to 49 s each on 16 vCPUs (Intel Xeon).", "r²SCAN search for the lowest filling of the orbitals with electric field gradients (8 atoms, 3,600 k-points, spin-polarised): 80 s on 16 vCPUs (Intel Xeon).", "r²SCAN single point with electric field gradients on a coarser k-mesh as a check, 2 runs (8 atoms, 1,728 k-points, spin-polarised): 1.9 to 2.0 min each on 4 vCPUs (Intel Xeon).", "r²SCAN search for the lowest filling of the orbitals with electric field gradients on a coarser k-mesh as a check (8 atoms, 1,728 k-points, spin-polarised): 2.4 min on 4 vCPUs (Intel Xeon).", "r²SCAN single point (8 atoms, 2,028 k-points, spin-polarised): 30 s on 16 vCPUs (AMD EPYC).", "Together these used 77 vCPU-minutes."]}}